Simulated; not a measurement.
{"formula": "Gd", "space_group": "P6_3/mmc", "property": "the elastic constants, and the bulk, shear and Young's moduli", "method": {"name": "small strains, starting from the crystal as relaxed in r²SCAN", "program": "VASP 6.6.1", "run_in": "r²SCAN", "as_run": ["VASP strained the relaxed crystal, in r²SCAN."], "in_general": "The cell is strained slightly along each independent direction, its atoms are relaxed, and the elastic constants are read from the stresses, in the ground state's own method and magnetic order. The moduli are Hill's means for a dense polycrystal at 0 K. They say how a perfect crystal gives at first, and nothing of when it yields or breaks. Our DFT code, VASP or ABINIT gives the forces and stresses, and our own scripts fit the constants to them. Outside our DFT code they also relax the atoms, and they correct VASP's stress for its cutoff."}, "notes": ["VASP strained the relaxed crystal, in r²SCAN."], "values": {"bulk_modulus_in_GPa": 38, "shear_modulus_in_GPa": 25, "Young's_modulus_in_GPa": 62}, "structure": {"cell": {"a": 3.641, "c": 5.915}, "sites": [["Gd", "2c", "1/3", "2/3", 0.25]], "relaxed_in": "r²SCAN", "starting_structure": "a measured one from the Crystallography Open Database"}, "notes_on_the_results": {"notes": ["Elastic constants in GPa (atoms relaxed under strains of about 2%, x along a and y in the plane of a and b): C₁₁ = 75.6, C₁₂ = 26.2, C₁₃ = 14.3, C₃₃ = 78.4, C₄₄ = 22.8.", "A polycrystal, by Hill's mean: bulk modulus 37.6 GPa, shear modulus 25.5 GPa, Young's modulus 62.3 GPa, Poisson's ratio 0.22."]}, "run_times": {"this_calculation": ["The learned potential PET-OMat, finite-difference Hessian to precondition DFT's relaxation, 5 runs (2 atoms): 1 to 12 s each on 4 vCPUs (AMD EPYC), summing to 27 s.", "VASP, r²SCAN relaxation in a fixed cell for the elastic constants, 3 runs (2 atoms, 6,776 k-points, spin-polarised, 1 step): 8.8 to 10 min each on 16 vCPUs (Intel Xeon), summing to 29 min.", "VASP, r²SCAN relaxation in a fixed cell for the elastic constants, 2 runs (2 atoms, 6,776 k-points, spin-polarised, 3 steps): 84 to 95 min each on 32 vCPUs (AMD EPYC).", "Together these used 103 vCPU-hours."]}}